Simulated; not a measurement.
{"formula": "SrTcO3", "space_group": "Pm-3m", "property": "refractive index and optical absorption", "method": {"name": "r²SCAN by independent particles, moved to HSE06's gap, without excitons, local fields, phonons or spin–orbit coupling", "program": "dft", "known_error": "We have no test on magnets, and in our tests on 54 other crystals with direct gaps over 1.2 eV, it missed the refractive index measured below the gap by 3% on average."}, "notes": ["In a magnet one shift for all transitions is crude, and those within an ion's own shell, which colour many such crystals, are missing.", "The onsets share the error of HSE06's gap. In our one test on a magnet of a 4d or 5d metal HSE06's gap was about 2 eV wider than the measured one, and in 44 magnetic insulators of 3d metals it missed by 0.7 eV on average.", "The remaining notes are on the crystal's structure and ground state.", "A real form can lie above another if it is made at high pressure or temperature. DFT can also misrank two forms, as r²SCAN puts rutile above anatase, and hcp Co above bcc.", "r²SCAN can choose the wrong magnetic order, or give one to a crystal that really has none."], "caution": "The crystal's structure or ground state is in some doubt; see the notes after the results.", "structure": {"cell": {"a": 3.962}, "sites": [["Sr", "1a", 0, 0, 0], ["Tc", "1b", 0.5, 0.5, 0.5], ["O", "3c", 0, 0.5, 0.5]], "relaxed_in": "r²SCAN", "starting_structure": "a calculated one from the Materials Project"}, "values": {"refractive_index_at_long_wavelengths": 2.51, "electronic_permittivity": 6.32, "refractive_index_at_589_nm": 2.74, "abbe_number": 7.2, "onset_of_direct_absorption_at_1_per_μm_eV": 3.23, "onset_above_band_gap_eV": 0.36, "onset_of_direct_absorption_at_10_per_μm_eV": 3.36, "direct_absorption_at_589_nm_per_μm": 0, "efficiency_of_an_ideal_solar_cell_0.5_μm_thick_by_direct_absorption_percent": 2.6}, "ground_state": {"method": "r²SCAN", "program": "dft", "energy_above_hull_meV_per_atom": 10, "magnetic_order": "antiferromagnetic"}, "notes_on_the_results": {"notes": ["Every transition is moved up by 1.31 eV, which makes the least direct gap 2.93 eV, as in HSE06. The band gap in HSE06 is 2.87 eV, and without phonons nothing is absorbed between the two.", "The transition across r²SCAN's least direct gap is forbidden or nearly so: its Kane energy 2|p|²/m is under 0.01 eV. The first transition at that point whose mean Kane energy is 1 eV or more lies 3.03 eV higher.", "Up to 10 eV, the mean ε₂, smoothed, has peaks of 22 at 3.5 eV, 6.5 at 6.0 eV and 6.1 at 8.2 eV.", "Sunlight (AM1.5G) offers 2.6 mA/cm² above the band gap of 2.87 eV, of which a film 500 nm thick on a mirror, with no reflection at its front, absorbs 1.1 by direct transitions. With only the radiative loss of a perfect absorber with that gap, a film's efficiency would be 2.6%.", "The remaining notes are on the crystal's structure and ground state.", "The crystal lies 10 meV per atom above another structure of this formula, one from the Materials Project in space group Pnma.", "Without a U, the gap in r²SCAN of a compound with moments on an open d shell can be several times too narrow."]}, "run_times": {"this_property": ["HSE06 single point with band energies (10 atoms, 4×4×4 k-mesh, bands at 1 k-point, spin-polarised): 14 s on 16 vCPUs (AMD EPYC).", "r²SCAN single point with independent-particle optics, 2 runs (10 atoms, 7×7×7 k-mesh, spin-polarised): 16 s (1 k-point for the optics, 35 empty bands) and 93 s (49 empty bands) on 4 vCPUs (AMD EPYC).", "Together these used 11 vCPU-minutes."]}}